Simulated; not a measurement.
{"material": "amorphous SiO₂/largely crystalline HfO₂ with an oxide layer of 50% Eu and 50% La", "family": "dipole layers between amorphous silica and largely crystalline hafnia", "design": {"dopant": "La", "codopant": "Eu", "share": 50}, "added_cations_1e14_per_cm2": {"Eu": 3.63, "La": 3.63}, "method": "Learned potentials made this structure. NEP89 quenched the two films, and PET-MAD relaxed them, and then, with every mass set to 25 u, melted the middle of the stack at 5000 K, held it at 3200 K for 4.5 ps, cooled it to 1400 K in 9 ps and then to 100 K, and relaxed it. r²SCAN in VASP at 420 eV (PAW, Γ point, dipole correction) then relaxed it for up to 12 steps, towards 0.12 eV/Å. Atoms tagged 0 stayed where the potentials put them, and those tagged 2 moved as one body. A threshold shift is the vacuum step of a blank, which is the same stack with a layer of HfO₂, less this stack's. The learned potential is poor for open 4f shells, so it melted Y in place of Eu, and only the DFT relaxation tells the two apart. There Eu is trivalent, with its 4f electrons held in the core, so their levels are left out of the gap. Our DFT code has no PAW file of Eu, Gd or Yb with 4f in the core, so VASP calculated these cells. The undoped ones are our DFT code's.", "check_against_measurements": "This method missed its check: for six elements, differences between mean shifts were 0.32 V off, where 0.25 was allowed and predicting no change gives 0.44. That supports a large change's direction, and not its size. The other quantities are unchecked. No measured shift was compared for Eu.", "limits": "There is no silicon channel, gate metal or fixed charge, and the layer was put at the interface by hand. The potentials have no explicit long-range electrostatics. PET-MAD's energies favour large dipoles more than r²SCAN's do, so it probably exaggerates differences between layers. The slab's free faces can set its gap. The melt's height is fixed by an assumed volume for each oxide, which the added thickness mostly repeats.", "note": "This is one small glass. Its step scatters from glass to glass by 0.6 to 1.2 V, depending on the layer, so only the mean of many is a prediction. A state's shares are of its weight inside VASP's PAW spheres, and another division would give other shares.", "zero_of_the_shifts": "The blank only adds HfO₂ to HfO₂, which should shift nothing, yet its vacuum step lies 0.26 ± 0.05 V from that of the stack with no layer, for an unknown cause. So the zero of these shifts is unsure by about that much, and those from the blank were mostly more negative than the measured ones.", "threshold_shift_of_all_cells_V": {"mean": -0.536, "standard_error": 0.068, "cells": 127, "mean_from_the_stack_with_no_layer": -0.275}, "r2SCAN": {"vacuum_step_hafnia_less_silica_eV": -0.92, "slab_gap_eV": 4.406, "highest_filled_state_shares": {"O": 0.92, "Si": 0.0, "Hf": 0.07, "Eu": 0.01, "La": 0.0}, "lowest_empty_state_shares": {"O": 0.18, "Si": 0.02, "Hf": 0.15, "Eu": 0.26, "La": 0.4}, "threshold_shift_V": -0.449, "largest_force_left_eV_per_angstrom": 0.339, "dopants": {"Eu": {"effective_coordination_number": 5.39, "oxygen_bond_angstrom": 2.305, "share_of_its_oxygens_on_Si": 0.63, "share_of_its_oxygens_on_Hf": 0.37}, "La": {"effective_coordination_number": 5.3, "oxygen_bond_angstrom": 2.425, "share_of_its_oxygens_on_Si": 0.41, "share_of_its_oxygens_on_Hf": 0.59}}, "Si_O_Si_bridges": 39, "oxygens_on_one_Si": 18, "O_O_bonds": 0}, "structure_from_the_learned_potentials": {"cell_angstrom": [10.5, 10.5, 29.0], "elements": "O O Si O O O O Si Si O O Si O O O Si O O Si Si Si O O Si O O O Si O O Si Si O O O O O Si Si O O O Si Si O O Si O O Si O O O O O O O O O Si O Si Si O O O O Si Si O O Si Hf O O O Hf Hf O O O Hf O Hf O Hf Hf O O Hf Hf O O O O Hf O O O O Hf Hf O Hf Hf O O O O O O O O O Hf Hf Hf Hf O O O O O Hf O O Hf O O O O Hf O O O Hf Hf O O O Hf O O O Eu O O Eu O Eu Eu O La O O O O O La La La O O O", "tags": "10001011101011000110110111110011001110110101000100010101111001010000100011221212111121222222212221121212211211221112122212211111111212221122122111111111111111111111", "positions_angstrom": [[0.518, 2.375, 12.037], [0.514, 7.755, 7.843], [7.578, 5.099, 5.881], [5.448, 2.96, 7.236], [10.492, 10.206, 11.6], [6.96, 9.418, 5.664], [9.745, 7.13, 12.267], [9.788, 3.094, 12.824], [3.041, 0.305, 9.421], [1.35, 4.02, 5.297], [1.883, 0.328, 13.098], [0.034, 3.964, 6.281], [1.948, 0.973, 10.406], [5.71, 1.58, 11.409], [3.249, 5.728, 5.527], [6.077, 6.374, 8.135], [7.47, 6.648, 5.308], [10.011, 6.1, 9.785], [1.082, 0.884, 11.771], [3.808, 7.034, 6.291], [6.104, 2.822, 10.398], [7.381, 2.354, 9.529], [5.039, 7.69, 5.463], [6.142, 8.814, 18.516], [1.271, 5.548, 11.721], [7.86, 10.392, 10.331], [6.186, 9.367, 12.034], [5.455, 5.508, 11.091], [6.71, 7.757, 7.568], [0.316, 5.029, 7.473], [7.873, 0.819, 9.07], [5.11, 0.044, 11.689], [4.504, 6.445, 7.665], [2.979, 3.756, 7.368], [8.609, 1.961, 12.993], [4.154, 10.168, 10.445], [9.399, 4.451, 11.939], [4.164, 3.02, 8.192], [10.167, 5.774, 11.383], [2.177, 7.511, 14.52], [4.05, 3.232, 5.044], [2.009, 6.078, 9.207], [5.555, 2.891, 5.629], [9.16, 7.542, 13.837], [9.461, 0.794, 8.475], [3.743, 1.508, 8.601], [9.966, 0.881, 6.946], [5.066, 7.138, 14.854], [0.534, 10.145, 6.633], [2.902, 4.169, 5.777], [2.411, 9.718, 8.373], [6.106, 6.196, 9.76], [6.595, 4.036, 5.117], [6.282, 4.092, 11.408], [0.008, 2.388, 6.669], [7.246, 10.471, 14.423], [5.67, 6.23, 12.529], [3.842, 5.466, 10.947], [2.463, 7.793, 11.25], [0.559, 6.25, 8.484], [9.084, 4.483, 5.716], [5.19, 5.734, 14.016], [1.488, 8.949, 7.287], [4.85, 3.492, 9.576], [8.576, 0.774, 6.136], [6.12, 1.372, 5.454], [6.996, 5.216, 7.417], [7.029, 0.372, 6.39], [2.463, 6.28, 10.766], [2.605, 8.134, 6.401], [6.599, 0.377, 8.015], [6.583, 7.89, 5.944], [1.858, 2.039, 18.489], [2.922, 9.144, 20.282], [6.506, 5.574, 23.947], [1.587, 0.326, 22.141], [4.506, 3.78, 19.763], [2.698, 9.073, 22.423], [7.701, 2.286, 16.073], [9.364, 3.825, 21.943], [5.676, 2.002, 19.916], [1.632, 5.354, 18.311], [1.071, 1.553, 16.677], [9.4, 4.096, 19.817], [4.064, 2.076, 23.912], [1.726, 9.312, 18.635], [0.112, 0.323, 23.529], [4.117, 0.327, 21.947], [9.313, 2.076, 23.903], [2.701, 2.076, 22.432], [7.948, 5.574, 22.42], [9.311, 5.579, 23.899], [6.508, 9.069, 23.948], [3.098, 2.071, 20.281], [1.255, 2.074, 23.956], [5.363, 0.32, 23.532], [4.115, 3.823, 21.948], [8.717, 0.622, 17.951], [1.999, 9.212, 16.643], [6.834, 3.822, 22.141], [4.066, 7.178, 19.795], [5.361, 7.321, 23.526], [10.319, 8.786, 19.054], [5.362, 3.822, 23.533], [7.95, 2.073, 22.425], [8.112, 5.598, 20.342], [2.783, 5.492, 20.246], [1.584, 3.824, 22.142], [8.454, 3.675, 18.158], [5.753, 3.507, 17.984], [9.362, 7.323, 21.936], [6.834, 0.322, 22.138], [0.801, 0.59, 19.428], [0.727, 3.549, 19.217], [7.14, 2.065, 18.31], [0.109, 3.824, 23.531], [5.898, 9.019, 14.083], [2.698, 5.576, 22.426], [1.254, 5.576, 23.95], [9.366, 0.328, 21.941], [9.85, 9.026, 14.013], [4.112, 7.321, 21.942], [6.507, 2.07, 23.952], [4.503, 0.34, 19.86], [8.406, 2.055, 20.159], [3.221, 0.421, 18.281], [9.392, 0.169, 19.788], [5.253, 5.626, 19.653], [4.499, 9.442, 15.504], [5.459, 8.851, 20.034], [4.447, 2.275, 15.445], [0.109, 7.323, 23.523], [8.187, 9.179, 20.393], [1.581, 7.324, 22.131], [4.064, 9.072, 23.898], [7.948, 9.073, 22.418], [3.418, 7.815, 16.204], [10.301, 5.948, 19.126], [6.832, 7.323, 22.13], [1.256, 9.071, 23.948], [8.894, 7.384, 19.674], [9.313, 9.074, 23.893], [4.062, 5.576, 23.903], [3.111, 3.723, 18.164], [1.315, 8.66, 12.825], [7.588, 7.814, 13.843], [3.781, 4.92, 14.139], [8.429, 10.183, 12.319], [6.107, 10.46, 18.295], [1.527, 5.432, 14.763], [4.508, 4.185, 16.375], [4.617, 0.219, 13.244], [6.268, 2.192, 14.084], [7.478, 7.911, 18.295], [9.764, 6.386, 14.764], [10.239, 3.577, 14.312], [4.864, 7.975, 17.835], [0.534, 4.888, 16.673], [9.376, 0.75, 15.811], [2.917, 0.622, 15.292], [8.781, 4.597, 16.027], [2.959, 5.794, 16.55], [6.253, 4.72, 14.806], [2.395, 7.336, 18.455]]}, "structure_after_r2SCAN": {"cell_angstrom": [10.5, 10.5, 29.0], "elements": "O O Si O O O O Si Si O O Si O O O Si O O Si Si Si O O Si O O O Si O O Si Si O O O O O Si Si O O O Si Si O O Si O O Si O O O O O O O O O Si O Si Si O O O O Si Si O O Si Hf O O O Hf Hf O O O Hf O Hf O Hf Hf O O Hf Hf O O O O Hf O O O O Hf Hf O Hf Hf O O O O O O O O O Hf Hf Hf Hf O O O O O Hf O O Hf O O O O Hf O O O Hf Hf O O O Hf O O O Eu O O Eu O Eu Eu O La O O O O O La La La O O O", "tags": "10001011101011000110110111110011001110110101000100010101111001010000100011221212111121222222212221121212211211221112122212211111111212221122122111111111111111111111", "positions_angstrom": [[0.448, 2.567, 11.87], [0.514, 7.755, 7.843], [7.578, 5.099, 5.881], [5.448, 2.96, 7.236], [10.478, 10.366, 11.496], [6.96, 9.418, 5.664], [9.742, 7.31, 12.18], [9.706, 3.216, 12.696], [2.998, 0.334, 9.404], [1.35, 4.02, 5.297], [1.838, 0.589, 13.014], [0.034, 3.964, 6.281], [1.908, 1.104, 10.307], [5.7, 1.58, 11.338], [3.249, 5.728, 5.527], [6.077, 6.374, 8.135], [7.47, 6.648, 5.308], [10.0, 6.166, 9.758], [1.031, 1.074, 11.667], [3.808, 7.034, 6.291], [6.11, 2.837, 10.37], [7.4, 2.369, 9.514], [5.039, 7.69, 5.463], [6.178, 8.985, 18.3], [1.254, 5.675, 11.734], [7.804, 10.34, 10.256], [6.116, 9.396, 12.015], [5.474, 5.535, 11.066], [6.71, 7.757, 7.568], [0.316, 5.029, 7.473], [7.87, 0.822, 9.051], [5.058, 0.078, 11.659], [4.504, 6.445, 7.665], [2.979, 3.756, 7.368], [8.534, 2.08, 12.799], [4.059, 10.187, 10.463], [9.332, 4.624, 11.9], [4.164, 3.02, 8.192], [10.147, 5.918, 11.36], [2.251, 7.639, 14.384], [4.05, 3.232, 5.044], [2.003, 6.031, 9.197], [5.555, 2.891, 5.629], [9.206, 7.71, 13.773], [9.461, 0.794, 8.475], [3.743, 1.508, 8.601], [9.966, 0.881, 6.946], [5.129, 7.276, 14.769], [0.534, 10.145, 6.633], [2.902, 4.169, 5.777], [2.411, 9.718, 8.373], [6.135, 6.189, 9.737], [6.595, 4.036, 5.117], [6.263, 4.094, 11.409], [0.008, 2.388, 6.669], [7.218, 10.638, 14.356], [5.784, 6.354, 12.419], [3.855, 5.496, 10.953], [2.496, 7.857, 11.107], [0.559, 6.25, 8.484], [9.084, 4.483, 5.716], [5.301, 5.898, 13.904], [1.488, 8.949, 7.287], [4.857, 3.518, 9.56], [8.576, 0.774, 6.136], [6.12, 1.372, 5.454], [6.996, 5.216, 7.417], [7.029, 0.372, 6.39], [2.482, 6.315, 10.735], [2.605, 8.134, 6.401], [6.599, 0.377, 8.015], [6.583, 7.89, 5.944], [1.891, 2.247, 18.316], [2.963, 9.343, 20.047], [6.558, 5.774, 23.699], [1.639, 0.526, 21.893], [4.56, 3.941, 19.568], [2.75, 9.272, 22.174], [7.673, 2.482, 15.918], [9.416, 4.024, 21.694], [5.706, 2.142, 19.71], [1.663, 5.539, 18.118], [1.12, 1.77, 16.504], [9.448, 4.3, 19.598], [4.116, 2.276, 23.663], [1.739, 9.518, 18.435], [0.164, 0.522, 23.28], [4.169, 0.526, 21.699], [9.365, 2.275, 23.654], [2.753, 2.275, 22.183], [8.0, 5.773, 22.171], [9.363, 5.778, 23.65], [6.56, 9.268, 23.699], [3.141, 2.254, 20.062], [1.307, 2.274, 23.707], [5.415, 0.52, 23.284], [4.167, 4.022, 21.699], [8.76, 0.814, 17.751], [1.976, 9.389, 16.456], [6.886, 4.021, 21.892], [4.096, 7.368, 19.57], [5.413, 7.52, 23.277], [10.352, 8.984, 18.866], [5.414, 4.021, 23.284], [8.002, 2.272, 22.176], [8.166, 5.798, 20.111], [2.788, 5.723, 20.026], [1.636, 4.023, 21.893], [8.514, 3.824, 17.967], [5.854, 3.705, 17.879], [9.414, 7.522, 21.688], [6.886, 0.522, 21.889], [0.831, 0.787, 19.216], [0.775, 3.754, 19.043], [7.188, 2.226, 18.131], [0.161, 4.023, 23.282], [5.898, 9.172, 14.065], [2.75, 5.775, 22.177], [1.306, 5.776, 23.701], [9.418, 0.527, 21.692], [9.914, 9.177, 13.963], [4.164, 7.521, 21.693], [6.559, 2.27, 23.703], [4.535, 0.505, 19.623], [8.437, 2.236, 19.949], [3.236, 0.616, 18.054], [9.434, 0.351, 19.57], [5.25, 5.802, 19.435], [4.498, 9.578, 15.452], [5.495, 9.041, 19.818], [4.465, 2.473, 15.341], [0.161, 7.523, 23.274], [8.216, 9.371, 20.153], [1.633, 7.524, 21.882], [4.116, 9.271, 23.649], [8.0, 9.272, 22.169], [3.392, 7.978, 16.092], [10.318, 6.14, 18.865], [6.884, 7.522, 21.882], [1.308, 9.27, 23.699], [8.941, 7.577, 19.453], [9.365, 9.274, 23.644], [4.114, 5.776, 23.654], [3.159, 3.898, 18.0], [1.398, 8.84, 12.713], [7.637, 8.009, 13.776], [3.9, 5.076, 13.98], [8.402, 10.22, 12.272], [6.131, 10.63, 18.059], [1.584, 5.503, 14.563], [4.605, 4.426, 16.271], [4.572, 0.304, 13.204], [6.26, 2.343, 13.962], [7.516, 8.074, 18.079], [9.834, 6.537, 14.65], [10.123, 3.605, 14.219], [4.902, 8.11, 17.656], [0.588, 4.976, 16.5], [9.444, 1.025, 15.614], [2.956, 0.794, 15.205], [8.777, 4.798, 15.905], [2.957, 5.965, 16.393], [6.383, 4.895, 14.678], [2.428, 7.548, 18.223]]}, "run_times": ["melt and quench of 2 cells with the learned potential PET-MAD, 64 runs (164 atoms): 2,066 to 4,894 s each on 4 vCPUs (AMD EPYC, Intel Xeon).", "r²SCAN relaxation in VASP, 127 runs (164 atoms): 2,316 to 6,812 s each on 16 vCPUs (AMD EPYC, Intel Xeon).", "HSE06 single point in VASP, 4 runs (164 atoms): 1,960 to 2,099 s each on 16 vCPUs (AMD EPYC)."]}